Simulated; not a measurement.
{"reaction": "Al(iPr-fmd)3 → Al(iPr-fmd)2 + iPr-fmd", "what": "Loss of iPr-fmd from tris(N,N'-diisopropylformamidinato)aluminium as a radical, in the gas", "ligands": {"iPr-fmd": "N,N'-diisopropylformamidinato"}, "about": "Each species is calculated as one uncharged molecule in vacuum, in its lowest form found, whatever its form in a real solid, liquid or vapour. Molecules are chosen to fill series, and some have never been made.", "series": ["Loss of iPr-fmd from M(iPr-fmd)3 as a radical, in the gas", "Loss of X from AlX3 as a radical, in the gas"], "method": {"program": "The DFT code, in Gaussian basis sets, with all electrons and scalar relativity (X2C).", "structures": "Shapes, conformers and spins were searched with the learned potential OrbMol-v2. The lowest few of each spin were then relaxed in PBE0-D3(BJ), which also gave the harmonic vibrations. That used x2c-TZVPPall on C and H, and the energies' basis on other atoms.", "energies": "Single points on those structures, each with a search for lower electronic states, in x2c-TZVPPall (quadruple zeta from K on) with added diffuse functions, and with no counterpoise correction. Open shells are unrestricted, and so is a singlet where that lowers it. Each species has the spin that is lowest in ωB97M-V, which is the main method. ωB97M(2) is a double hybrid.", "thermal_terms": "An ideal gas at 1 bar, of rigid rotors with PBE0-D3(BJ)'s unscaled harmonic vibrations. The entropy of modes under about 100 cm⁻¹ is damped by Grimme's formula. Only one conformer counts, so entropies and free energies of floppy molecules are rough. All the methods share these terms, and the spin–orbit shift.", "charges_and_bond_orders": "Intrinsic charges and spin populations come from the DFT code's own form of intrinsic atomic orbitals, and bond orders are Wiberg–Mayer indices in similar orbitals.", "spin_orbit_coupling": "Only degenerate radicals' first-order lowering is counted, from their PBE0 orbitals, or for a free atom from the DFT code's built-in PBE atom."}, "check_against_measurements": "This reaction counts as unchecked, as the check had too few cases like it. On 36 measured main-group bond enthalpies (nearly all to H, halogens or alkyls, and none of them to Ga or In), ωB97M-V is off by a mean of 10 kJ/mol (3.1%), and passes the marks that were set beforehand.", "check_of_the_search": "Of 139 random reactions that were searched again, with 2.5 times the effort and other random starts, 0 of 263 species and 2 of 32 saddles came out over 4 kJ/mol lower. The largest fall in a barrier was 41 kJ/mol (13%). The reaction enthalpies moved by a mean of 0.1 kJ/mol (0.04%). That leaves out 1 whose repeat hadn't ended.", "products_less_reactants": {"enthalpy_at_298_K_kJ_per_mol": {"ωB97M-V": 495.0, "PBE0-D3(BJ)": 454.8, "r²SCAN-D4": 440.8, "ωB97M(2)": 479.7}, "agreement": "The 4 values agree on its sign. They span 54 kJ/mol, or 11% of ωB97M-V's.", "its_parts_kJ_per_mol": {"ωB97M-V electronic energy": 506.8, "spin–orbit shift": 0.0, "PBE0-D3(BJ) zero-point energy": -14.0, "heating to 298 K": 2.1}, "PBE0-D3(BJ)_entropy_at_298_K_J_per_mol_K": 260, "ωB97M-V_Gibbs_energy_at_1_bar_kJ_per_mol": {"298 K": 418, "500 K": 365, "700 K": 313}, "D3(BJ)_dispersion's_part_of_PBE0's_value_kJ_per_mol": 60.7}, "the_broken_bond_in_PBE0-D3(BJ)": {"ligand": "iPr-fmd", "binds": "by 2 of its 2 possible donor atoms", "distances_Å": {"Al–N": [2.011, 2.011]}, "sum_of_those_bonds'_orders": 0.87, "ligand's_intrinsic_charge_e": -0.34, "ligand's_Bader_charge_e": -0.84, "electronic_energy_to_part_the_unrelaxed_fragments_kJ_per_mol": 504, "their_relaxation_afterwards_kJ_per_mol": {"the rest": -13, "the ligand": -25}}, "ceilings_on_the_rate": {"method": "A rough ceiling, as no path was searched: the equilibrium constant, times the rate at which the two products would rejoin if every collision of hard spheres 5 Å across did so, and at most kT/h. A barrier to rejoining, a change of spin or the need to line up makes the real rate lower, perhaps by powers of ten. It's the forward rate alone, in the high-pressure limit, so a small molecule at a reactor's pressure can be far slower, and a surface far faster. The rates aren't checked against measurements, and an error of 10 kJ/mol changes one 8-fold at 300 °C. The methods share their entropies, whose error can be tenfold too, and isn't in the spread.", "200 °C": {"log10_of_the_rate_per_s": {"ωB97M-V": -31.4, "PBE0-D3(BJ)": -27.0, "r²SCAN-D4": -25.5, "ωB97M(2)": -29.8}, "spread_across_methods_in_powers_of_ten": 6.0, "in_ωB97M-V": {"set_by": "the products' parting", "ΔH_kJ_per_mol": 493, "log10_of_the_prefactor_of_exp(−ΔH/RT)_per_s": 23.0}}, "300 °C": {"log10_of_the_rate_per_s": {"ωB97M-V": -22.0, "PBE0-D3(BJ)": -18.3, "r²SCAN-D4": -17.0, "ωB97M(2)": -20.6}, "spread_across_methods_in_powers_of_ten": 4.9, "in_ωB97M-V": {"set_by": "the products' parting", "ΔH_kJ_per_mol": 492, "log10_of_the_prefactor_of_exp(−ΔH/RT)_per_s": 22.9}}, "400 °C": {"log10_of_the_rate_per_s": {"ωB97M-V": -15.3, "PBE0-D3(BJ)": -12.2, "r²SCAN-D4": -11.1, "ωB97M(2)": -14.1}, "spread_across_methods_in_powers_of_ten": 4.2, "in_ωB97M-V": {"set_by": "the products' parting", "ΔH_kJ_per_mol": 491, "log10_of_the_prefactor_of_exp(−ΔH/RT)_per_s": 22.8}}}, "species": [{"species": "Al(iPr-fmd)3", "name": "tris(N,N'-diisopropylformamidinato)aluminium", "formula": "C21H45AlN6", "spin": "singlet", "starts_relaxed": {"by the learned potential": 60, "by DFT, until clearly higher": 2}, "in_PBE0-D3(BJ)": {"bonds_to_the_centre": [{"ligand": "iPr-fmd", "count": 1, "binds": "by 2 of its 2 possible donor atoms", "distances_Å": {"Al–N": [2.011, 2.011]}, "sum_of_those_bonds'_orders": 0.87, "ligand's_intrinsic_charge_e": -0.34}, {"ligand": "iPr-fmd", "count": 2, "binds": "by 2 of its 2 possible donor atoms", "distances_Å": {"Al–N": [1.991, 2.023]}, "sum_of_those_bonds'_orders": 0.87, "ligand's_intrinsic_charge_e": -0.36}], "angles_degrees": {"N–Al–N": [66, 98, 99, 101, 158, 159]}, "centre's_charge_e": {"intrinsic": 1.05, "Bader": 2.52}, "dipole_moment_D": 0.07, "highest_filled_level_eV": -5.5, "orbital_gap_eV": 5.3, "zero_point_energy_kJ_per_mol": 1714.1, "entropy_at_298_K_J_per_mol_K": 864, "strongest_harmonic_infrared_bands_[cm⁻¹,km/mol]": [[1244, 225], [1263, 198], [1638, 523], [1666, 1176], [3127, 336]], "atoms_Å": "Al 0.000 0.000 0.000; C 0.446 -1.527 -3.601; C -0.425 -2.128 -2.504; C -1.895 -1.876 -2.794; N -0.072 -1.606 -1.208; C 0.698 -2.263 -0.376; N 1.053 -1.573 0.680; C 1.752 -2.171 1.789; C 2.868 -1.257 2.267; C 0.802 -2.496 2.935; H 0.340 -0.440 -3.607; H 0.157 -1.909 -4.583; H 1.497 -1.764 -3.434; H -0.258 -3.216 -2.497; H -2.169 -2.262 -3.778; H -2.530 -2.353 -2.048; H -2.096 -0.803 -2.779; H 1.018 -3.300 -0.549; H 2.204 -3.114 1.446; H 3.588 -1.066 1.471; H 3.399 -1.699 3.113; H 2.451 -0.300 2.587; H 0.300 -1.586 3.271; H 0.038 -3.205 2.615; H 1.342 -2.927 3.780; C 0.426 3.468 1.817; C 0.656 2.090 2.425; C 0.331 2.088 3.911; N -0.039 1.075 1.675; C -1.204 0.564 1.995; N -1.664 -0.290 1.113; C -2.922 -0.966 1.305; C -3.958 -0.493 0.294; C -2.741 -2.475 1.228; H -0.621 3.763 1.931; H 0.657 3.455 0.752; H 1.051 4.222 2.302; H 1.724 1.868 2.323; H 0.480 1.098 4.347; H 0.977 2.793 4.436; H -0.701 2.395 4.099; H -1.752 0.804 2.913; H -3.297 -0.719 2.309; H -4.114 0.584 0.373; H -4.917 -0.993 0.453; H -3.623 -0.713 -0.721; H -3.699 -2.990 1.326; H -2.296 -2.748 0.270; H -2.077 -2.825 2.018; C 3.531 1.877 -0.061; C 2.837 1.242 -1.259; C 3.523 -0.057 -1.656; N 1.439 1.021 -0.991; C 0.506 1.696 -1.617; N -0.713 1.358 -1.269; C -1.917 1.991 -1.743; C -2.426 3.016 -0.736; C -1.784 2.608 -3.127; H 3.061 2.826 0.202; H 4.587 2.061 -0.273; H 3.468 1.216 0.805; H 2.920 1.943 -2.103; H 3.091 -0.457 -2.573; H 4.592 0.097 -1.814; H 3.391 -0.802 -0.870; H 0.743 2.459 -2.366; H -2.673 1.201 -1.808; H -1.729 3.854 -0.662; H -2.512 2.563 0.252; H -3.404 3.404 -1.029; H -1.112 3.471 -3.123; H -1.405 1.881 -3.849; H -2.757 2.959 -3.475"}}, {"species": "Al(iPr-fmd)2", "name": "bis(N,N'-diisopropylformamidinato)aluminium", "formula": "C14H30AlN4", "spin": "doublet", "⟨S²⟩_in_ωB97M-V": 0.751, "starts_relaxed": {"by the learned potential": 48, "by DFT, until clearly higher": 3}, "in_PBE0-D3(BJ)": {"bonds_to_the_centre": [{"ligand": "iPr-fmd", "count": 1, "binds": "by 2 of its 2 possible donor atoms", "distances_Å": {"Al–N": [1.936, 2.042]}, "sum_of_those_bonds'_orders": 0.97, "ligand's_intrinsic_charge_e": -0.33}, {"ligand": "iPr-fmd", "count": 1, "binds": "by 2 of its 2 possible donor atoms", "distances_Å": {"Al–N": [1.937, 2.012]}, "sum_of_those_bonds'_orders": 0.97, "ligand's_intrinsic_charge_e": -0.35}], "angles_degrees": {"N–Al–N": [67, 101, 102, 114, 161]}, "centre's_charge_e": {"intrinsic": 0.68, "Bader": 1.8}, "centre's_intrinsic_spin_population": 0.83, "dipole_moment_D": 2.19, "highest_filled_level_eV": -3.61, "orbital_gap_eV": 2.96, "zero_point_energy_kJ_per_mol": 1140.1, "entropy_at_298_K_J_per_mol_K": 683, "strongest_harmonic_infrared_bands_[cm⁻¹,km/mol]": [[1266, 311], [1629, 775], [3043, 195], [3120, 183], [3130, 219]], "atoms_Å": "Al 0.000 0.000 0.000; C 1.537 2.206 -2.883; C 2.343 1.634 -1.729; C 3.171 0.438 -2.181; N 1.459 1.271 -0.650; C 1.749 1.494 0.606; N 0.943 0.875 1.447; C 0.928 1.128 2.865; C 0.882 -0.185 3.629; C -0.252 2.019 3.234; H 2.187 2.493 -3.712; H 0.830 1.456 -3.249; H 0.969 3.082 -2.567; H 3.032 2.412 -1.367; H 3.841 0.712 -2.999; H 3.770 0.047 -1.357; H 2.512 -0.363 -2.523; H 2.594 2.112 0.935; H 1.856 1.653 3.131; H 0.882 -0.010 4.706; H -0.028 -0.732 3.371; H 1.737 -0.812 3.376; H -1.186 1.529 2.950; H -0.198 2.973 2.706; H -0.275 2.218 4.308; C -3.531 2.058 -1.642; C -2.044 2.073 -1.333; C -1.640 3.364 -0.630; N -1.599 0.933 -0.568; C -2.361 0.160 0.183; N -1.660 -0.678 0.912; C -2.243 -1.789 1.631; C -2.844 -2.826 0.690; C -3.253 -1.327 2.674; H -4.130 2.174 -0.735; H -3.780 2.890 -2.303; H -3.828 1.131 -2.136; H -1.506 2.035 -2.286; H -2.171 3.458 0.320; H -0.570 3.359 -0.421; H -1.872 4.236 -1.245; H -3.453 0.192 0.165; H -1.411 -2.266 2.159; H -3.190 -3.703 1.241; H -3.700 -2.408 0.152; H -2.104 -3.145 -0.045; H -3.614 -2.173 3.263; H -4.122 -0.860 2.202; H -2.804 -0.600 3.352"}}, {"species": "iPr-fmd", "name": "the neutral radical of the N,N'-diisopropylformamidinato ligand", "formula": "C7H15N2", "smiles": "CC(C)[N]C=NC(C)C", "spin": "doublet", "⟨S²⟩_in_ωB97M-V": 0.785}], "run_times": ["search over shapes, conformers and spins, with the learned potential OrbMol-v2, 3 runs (24 to 73 atoms): 85 to 2,248 s each on 4 vCPUs (AMD EPYC).", "PBE0-D3(BJ) relaxations and vibrations, in the DFT code (73 atoms): 103 s on one H200.", "single points in four functionals, with PBE0's charges and bond orders, in the DFT code (73 atoms): 49 s on one H200.", "PBE0-D3(BJ) relaxations and vibrations, in the DFT code (49 atoms): 873 s on 32 vCPUs (AMD EPYC).", "single points in four functionals, with PBE0's charges and bond orders, in the DFT code (49 atoms): 275 s on 32 vCPUs (AMD EPYC).", "PBE0-D3(BJ) relaxations and vibrations, in the DFT code (24 atoms): 159 s on 8 vCPUs (AMD EPYC).", "single points in four functionals, with PBE0's charges and bond orders, in the DFT code (24 atoms): 88 s on 8 vCPUs (AMD EPYC).", "PBE0-D3(BJ) single points of the two unrelaxed fragments, in the DFT code (49 atoms): 15 s on 32 vCPUs (AMD EPYC)."]}